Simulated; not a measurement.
{"formula": "CaFeSnF6", "space_group": "P4_2nm", "property": "lattice thermal conductivity", "of": {"temperature_K": 300}, "method": {"name": "harmonic phonons by finite displacements in r²SCAN+U", "program": "Our DFT code for the forces and phonopy 4.13 for the interpolation, with our own scripts for the force constants and sums", "known_error": "In our tests of r²SCAN, 11 of 136 crystals with a measured structure had an imaginary mode, and in 7 crystals whose lowest mode was at 20i to 73i cm⁻¹, VASP's lay within 9 cm⁻¹ of it."}, "notes": ["The values leave out spin–orbit coupling.", "The remaining notes are on the crystal's structure and ground state.", "In our tests on five chlorides and bromides, the gap in r²SCAN with a U was up to 1.5 eV too narrow. We have tested no fluoride, whose gap may be several eV too narrow.", "r²SCAN+U can choose the wrong magnetic order, or give one to a crystal that really has none."], "caution": "Some of these results are doubtful; see the notes after them.", "structure": {"cell": {"a": 5.165, "c": 10.591}, "sites": [["Ca", "2a", 0, 0, 0], ["Fe", "2a", 0, 0, 0.3359], ["Sn", "2a", 0, 0, 0.664], ["F", "4c", 0.179, 0.179, 0.1745], ["F", "4c", 0.1874, 0.1874, 0.5014], ["F", "4c", 0.2331, 0.2331, 0.8604]], "relaxed_in": "r²SCAN+U (U = 2.5 eV on Fe)", "starting_structure": "a calculated one from the Alexandria database"}, "values": {"conductivity_W_per_m_K": null}, "ground_state": {"method": "r²SCAN+U", "program": "our DFT code", "energy_above_hull_meV_per_atom": 102, "magnetic_order": "ferromagnetic", "kind_of_order_is_decided_in_this_method": false}, "notes_on_the_results": {"notes": ["No conductivity was calculated, since the Boltzmann equation needs every phonon to be real.", "There are imaginary modes at 5 of the 6 wavevectors that were calculated. The lowest calculated mode is 69i cm⁻¹ at M. It has 81% of its kinetic energy on F and 11% on Sn. F moves furthest. So the crystal would distort at 0 K, unless zero-point motion prevents it. Heat can make such a structure stable, which harmonic phonons can't show.", "The remaining notes are on the crystal's structure and ground state.", "The magnetic order is undecided, since the lowest states are too close to rank with confidence."]}, "run_times": {"this_property": ["Our DFT code, r²SCAN+U single point (18 atoms, 64 k-points, spin-polarised): 31 s on 4 vCPUs (Intel Xeon).", "Our DFT code, r²SCAN+U single point, 73 runs (spin-polarised): from 19 s (18 atoms, 64 k-points) to 65 s (36 atoms, 32 k-points) on 16 vCPUs, summing to 52 min.", "Our DFT code, PBEsol+U single point, 5 runs (18 atoms, spin-polarised): from 13 s (18 k-points, light settings) to 36 s (150 k-points) on 4 vCPUs (Intel Xeon), summing to 98 s.", "Our DFT code, PBEsol+U search for the lowest filling of the orbitals, 2 runs (18 atoms, 8 k-points, spin-polarised, light settings): 8 to 41 s each on 4 vCPUs (Intel Xeon).", "Our DFT code, PBEsol+U relaxation (18 atoms, 75 k-points, spin-polarised, 7 steps): 17 s on 16 vCPUs (AMD EPYC).", "Our DFT code, PBEsol+U single point with band energies, 2 runs (18 atoms, 150 k-points, spin-polarised): 15 s (bands at 22 k-points) and 20 s (bands at 45 k-points) on 16 vCPUs (AMD EPYC).", "Our DFT code, PBEsol+U single point with band energies (18 atoms, 150 k-points, bands at 14 k-points, spin-polarised): 51 s on 4 vCPUs (Intel Xeon).", "Our DFT code, PBEsol+U DFPT permittivity and Born charges with their ground state (18 atoms, 75 k-points, further k-points of its own for the field's response, spin-polarised): 74 s on 16 vCPUs (AMD EPYC).", "phonopy, phonon spectrum and thermal properties from given force constants (18 atoms): 4 s on 4 vCPUs (Intel Xeon).", "phonopy, phonon density of states from given force constants (18 atoms): 2 s on 4 vCPUs (Intel Xeon).", "Together these used 15 vCPU-hours."]}}